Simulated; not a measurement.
{"formula": "Tl2Ni(SeO4)2·6H2O", "space_group": "P2_1/c", "property": "effective masses", "method": {"name": "r²SCAN+U without spin–orbit coupling or phonons, as the bare bands' conductivity masses, averaged over each edge's carriers at 300 K", "program": "The DFT code and BoltzTraP2 26.3.1"}, "notes": ["A carrier's mass is the harmonic mean over directions.", "The distance to the next band is the least at one k-point, among the states within 0.1 eV of the edge.", "A density-of-states mass is that of one band with both spins which would hold as many carriers.", "Spin–orbit coupling on its heavy atoms can change the masses markedly.", "The moments are held in their order, which a real crystal may have lost at 300 K. Another order, even of nearly the same energy, can halve or double a heavy mass.", "These masses can depend strongly on the U, and with the same U two codes differed by a quarter in one of our tests. Real carriers in such a crystal may hop as small polarons, which are left out.", "Coordinates of k are in the reciprocal axes of the conventional cell.", "The remaining notes are on the crystal's structure and ground state.", "In our tests on oxides of divalent Mn or Ni, the gap in r²SCAN with a U was mostly too narrow, by up to 1.8 eV.", "With spin–orbit coupling a gap in r²SCAN+U is usually too narrow, so it needn't be nearer the real one than the gap without.", "r²SCAN+U can choose the wrong magnetic order, or give one to a crystal that really has none."], "caution": "Some of these results are doubtful; see the notes after them.", "structure": {"cell": {"a": 6.3, "b": 12.506, "c": 9.263, "beta": 105.4}, "sites": [["Tl", "4e", 0.3485, 0.1554, 0.6386], ["Ni", "2a", 0, 0, 0], ["H", "4e", 0.0056, 0.1839, 0.8606], ["H", "4e", 0.0662, 0.5947, 0.7626], ["H", "4e", 0.0951, 0.1226, 0.2442], ["H", "4e", 0.3156, 0.0856, 0.2079], ["H", "4e", 0.3246, 0.6393, 0.5255], ["H", "4e", 0.3365, 0.5538, 0.4053], ["Se", "4e", 0.2649, 0.6337, 0.0899], ["O", "4e", 0.0314, 0.678, 0.1179], ["O", "4e", 0.0327, 0.1093, 0.8375], ["O", "4e", 0.1627, 0.1077, 0.1625], ["O", "4e", 0.2199, 0.5617, 0.9365], ["O", "4e", 0.296, 0.5635, 0.4996], ["O", "4e", 0.3962, 0.5577, 0.2317], ["O", "4e", 0.425, 0.7362, 0.0791]], "relaxed_in": "r²SCAN+U (U = 2.4 eV on Ni)", "starting_structure": "a calculated one from the Materials Project"}, "values": {"electron_mass_mₑ": 1.1, "electron_masses_by_direction_mₑ": {"at 11° from a": 0.88, "at 11° from the normal to the ab plane": 0.92, "along b": 1.9}, "electron_density_of_states_mass_mₑ": 0.77, "effective_density_of_conduction_states_at_300_K_per_cm3": 1.7e+19, "conduction_bottom_at": "zone-boundary point k = (0.5, 0, 0)", "distance_to_the_next_conduction_band_of_its_spin_eV": 0.07, "distance_to_the_conduction_bottom_of_the_other_spin_eV": 0.04, "hole_mass_mₑ": 5.0, "hole_masses_by_direction_mₑ": {"at 19° from a": 3.0, "along b": 7.3, "at 19° from the normal to the ab plane": 8.3}, "hole_density_of_states_mass_mₑ": 3.3, "effective_density_of_valence_states_at_300_K_per_cm3": 1.5e+20, "valence_top_at": "zone-boundary point k = (0.5, 0, 0)", "distance_to_the_next_valence_band_of_its_spin_eV": 0.0, "distance_to_the_valence_top_of_the_other_spin_eV": 0.11}, "ground_state": {"method": "r²SCAN+U", "program": "dft", "energy_above_hull_meV_per_atom": 0, "magnetic_order": "ferromagnetic", "kind_of_order_is_decided_in_this_method": false}, "notes_on_the_results": {"notes": ["The remaining notes are on the crystal's structure and ground state.", "The magnetic order is undecided, since the lowest states are too close to rank with confidence.", "The gap depends on the order: in r²SCAN+U and on the same k-points, another state, with opposed spins and no net moment, has a gap that is 0.05 eV wider.", "The ground state's band edges weren't searched for again with spin–orbit coupling, so its gap with that may be too wide."], "on_the_method": {"known_error": "We have no test on magnets or on bands as narrow as its holes', whose masses depend strongly on the functional and the U, and whose real carriers often hop as small polarons."}}, "run_times": {"this_property": ["r²SCAN+U single point with band energies, 8 runs (62 atoms, 63 k-points, spin-polarised): from 63 s (bands at 32 k-points) to 5.5 min (bands at 160 k-points) on 16 vCPUs (AMD EPYC), summing to 26 min.", "BoltzTraP2, band interpolation and Boltzmann transport (62 atoms, 20 bands, 511 irreducible k-points): 18 s on 4 vCPUs (AMD EPYC).", "Together these used 7.0 vCPU-hours."]}}